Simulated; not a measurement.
{"formula": "Na6FeS4", "space_group": "P6_3mc", "property": "refractive index and optical absorption", "method": {"name": "r²SCAN by independent particles, moved to HSE06's gap, without excitons, local fields, phonons or spin–orbit coupling", "program": "dft", "known_error": "We have no test on magnets, and in our tests on 54 other crystals with direct gaps over 1.2 eV, it missed the refractive index measured below the gap by 3% on average."}, "notes": ["HSE06 can open a false gap in a magnetic chalcogenide, pnictide or intermetallic compound of V, Cr, Fe, Co or Ni that is really a metal, or make a real gap far too wide: in one of our tests three times the measured one.", "The onsets share the error of HSE06's gap. In our tests on 44 magnetic insulators of 3d metals, HSE06 missed the measured gap, mostly an edge of absorption, by 0.7 eV on average, and was usually too wide.", "Coordinates of k are in the reciprocal axes of the conventional cell.", "The remaining notes are on the crystal's structure and ground state.", "r²SCAN can choose the wrong magnetic order, or give one to a crystal that really has none."], "caution": "Some of these results are doubtful; see the notes after them.", "structure": {"cell": {"a": 8.895, "c": 6.883}, "sites": [["Na", "6c", 0.1472, 0.8528, 0], ["Na", "6c", 0.4688, 0.5312, 0.3291], ["Fe", "2b", "1/3", "2/3", 0.7098], ["S", "2b", "1/3", "2/3", 0.0548], ["S", "6c", 0.188, 0.812, 0.6052]], "relaxed_in": "r²SCAN", "starting_structure": "a calculated one from the Materials Project"}, "values": {"refractive_index_at_long_wavelengths": 1.87, "electronic_permittivity": 3.5, "refractive_index_at_589_nm": 1.94, "refractive_index_at_589_nm_by_polarisation": {"across c": 1.95, "along c": 1.93}, "birefringence_at_long_wavelengths": 0.026, "birefringence_at_589_nm": 0.052, "abbe_number": null, "onset_of_direct_absorption_at_1_per_μm_eV": 2.45, "onset_above_band_gap_eV": 0.02, "onset_of_direct_absorption_at_10_per_μm_eV": 4.71, "direct_absorption_at_589_nm_per_μm": 0, "efficiency_of_an_ideal_solar_cell_0.5_μm_thick_by_direct_absorption_percent": 10.1}, "ground_state": {"method": "r²SCAN", "program": "dft", "energy_above_hull_meV_per_atom": 25, "magnetic_order": "ferrimagnetic"}, "notes_on_the_results": {"notes": ["Every transition is moved up by 1.71 eV, which makes the least direct gap 2.43 eV, as in HSE06. That is also its band gap, to within 0.02 eV.", "The transition across r²SCAN's least direct gap, at a point near k = (0.22, 0.2, 0.1), is forbidden or nearly so: its Kane energy 2|p|²/m is under 0.01 eV. No transition at that point up to 3.0 eV higher has a mean Kane energy of 1 eV.", "Some polarisation reaches 1 per μm at 2.43 eV, and each has done so by 2.57 eV. But they don't all reach it at once until 3.94 eV. By axis, it is first reached at 2.44 eV across c and 2.49 eV along c.", "Up to 9 eV, the mean ε₂, smoothed, has peaks of 0.29 at 2.8 eV and 5.3 at 8.2 eV.", "The mean index rises by 0.0743 from 656 to 486 nm, for an Abbe number of 12.7, which doesn't count, since the crystal absorbs at or near those wavelengths.", "Sunlight (AM1.5G) offers 7.1 mA/cm² above the band gap of 2.43 eV, of which a film 500 nm thick on a mirror, with no reflection at its front, absorbs 5.2. With only the radiative loss of a perfect absorber with that gap, a film's efficiency would be 10.1%. That is as uncertain as the absorption near the edge.", "The shift exceeds the gap that it corrects, so the strength of the absorption near the edge is uncertain. Where that absorption is strong, the index is uncertain too, even at long wavelengths. In a magnet one shift for all transitions is crude, and those within an ion's own shell, which colour many such crystals, are missing. Its magnetic order, with its orbitals, has less symmetry than the given structure, and so adds to any difference between polarisations. Domains, or warmth, would average that part out.", "The order of its spins splits polarisations that the given structure makes alike, so the spread of the onsets is unsure, and the birefringence may owe something to that order.", "The remaining notes are on the crystal's structure and ground state.", "Its opposed Fe moments are equal, as in an antiferromagnet, and it counts as ferrimagnetic only because the cell that was calculated lacks the symmetry that relates their sites in the structure that is given.", "A distortion to a lower symmetry strains the crystal by up to 0.5% and shifts atoms by up to 0.07 Å, which is averaged out in the structure that is given.", "Without a U, the gap in r²SCAN of a compound with moments on an open d shell can be several times too narrow."]}, "run_times": {"this_property": ["HSE06 single point with band energies (22 atoms, 18 k-points, bands at 8 k-points, spin-polarised): 3.0 min on 16 vCPUs (AMD EPYC).", "r²SCAN single point with independent-particle optics, stopped by an error (22 atoms, 96 k-points, 99 empty bands, spin-polarised): 5.1 min on 16 vCPUs (AMD EPYC).", "r²SCAN single point with independent-particle optics, 2 runs (22 atoms, 96 k-points, spin-polarised): 2.9 min (1 k-point for the optics, 42 empty bands) and 24 min (99 empty bands) on 16 vCPUs (AMD EPYC).", "Together these used 9.2 vCPU-hours."]}}